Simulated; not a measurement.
{"formula": "Sn", "space_group": "P6/mmm", "property": "Bader charges", "method": {"name": "r²SCAN, with Bader's analysis of the density", "program": "our DFT code", "known_error": "In our tests on over 100 crystals, our DFT code's and VASP's mean charges of an element differed by 0.01 e in the median, and by about 0.3 e at most, in perchlorates, where our DFT code's match a calculation with all the electrons."}, "notes": ["A Bader charge is not an oxidation state: in a salt it's usually smaller, and in an alloy it also counts how the atoms share the space.", "Our own script averages the atoms' charges, and gives any maximum of the density on a bond between two like atoms of a non-metal or metalloid to those atoms.", "Electrons between the atoms, as in an electride, count as an atom's unless the density has a maximum there.", "The values leave out spin–orbit coupling.", "The remaining notes are on the crystal's structure and ground state.", "r²SCAN puts grey tin, the reference for Sn, about 0.1 eV per atom too far below white tin, the metal (against the real difference in Mehl et al., arXiv:2010.07168). So a metal's formation energy can be about 0.1 eV too high for each Sn atom, as our fit to measured intermetallics also finds, with a wide scatter. That changes its energy above the hull only where elemental Sn is a competing phase."], "caution": "The crystal's structure or ground state is in some doubt; see the notes after the results.", "values": {"mean_charges_e": {"Sn": 0.0}, "mean_basin_volumes_Å3": {"Sn": 27.5}}, "structure": {"cell": {"a": 3.241, "c": 3.025}, "sites": [["Sn", "1a", 0, 0, 0]], "relaxed_in": "r²SCAN", "starting_structure": "a calculated one from the Open Quantum Materials Database"}, "ground_state": {"method": "r²SCAN", "program": "our DFT code", "energy_above_hull_meV_per_atom": 136, "magnetic_order": "none"}, "notes_on_the_results": {"notes": ["The remaining notes are on the crystal's structure and ground state.", "The crystal's relaxation began in space group Cmcm with 2 atoms in the primitive cell, and ended within 0.03 Å of the higher symmetry of space group P6/mmm.", "Another structure of this formula, a measured one (COD 9008568) in space group Fd-3m, lies 135 meV per atom below the crystal."]}, "run_times": {"this_property": ["Our DFT code, r²SCAN single point with Bader charges (1 atom, 8,800 k-points): 4 s on 4 vCPUs (AMD EPYC)."]}}